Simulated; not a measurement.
{"formula": "YCrO4", "space_group": "I4_1/a", "property": "dielectric response", "method": {"name": "r²SCAN+U (U = 1 eV on Cr) finite displacements for the vibrations and the Born charges, by forces and Berry phases, and HSE06 perturbation theory for the electronic permittivity, at 0 K, in its magnetic order", "program": "dft", "known_error": "In our tests of this method on magnetic insulators in which HSE06 gave a value, most of them with a U, the electronic permittivity was typically 5% from the measured one (12 crystals, whose mean errors reached 10%), and the static one typically 7% (15, many measured at room temperature, whose mean errors reached 21%)."}, "notes": ["Perturbation theory here doesn't take r²SCAN with spin, so the electronic permittivity is HSE06's, on the same structure.", "The indices and the reflectance, at normal incidence, hold well below the gap and above the vibrations, and the polarisability is by Clausius and Mossotti's relation. A single permittivity is a mean over directions, and the single index and the reflectance follow from the mean electronic permittivity. The principal indices are listed lowest first, and the birefringence is their spread.", "Tensors have x along a and y in the plane of a and b, and a Born tensor is that of the atom at its site's listed position, with a row for each direction of the field.", "The listed frequencies are harmonic, at Γ and transverse, with each degenerate set given once. Stability away from Γ wasn't calculated.", "The remaining notes are on the crystal's structure and ground state.", "A real form can lie above another if it is made at high pressure or temperature. DFT can also misrank two forms, as r²SCAN puts rutile above anatase, and hcp Co above bcc.", "r²SCAN+U can choose the wrong magnetic order, or give one to a crystal that really has none."], "caution": "Some of these results are doubtful; see the notes after them.", "structure": {"origin_choice": 2, "cell": {"a": 5.002, "c": 11.254}, "sites": [["Y", "4a", 0, 0.25, 0.125], ["Cr", "4b", 0, 0.25, 0.625], ["O", "16f", 0.1428, 0.0069, 0.2976]], "relaxed_in": "r²SCAN+U (U = 1 eV on Cr)", "starting_structure": "a calculated one from the Materials Project"}, "values": {"static_permittivity": 16.0, "electronic_permittivity": 4.63, "ionic_permittivity": 11.3, "refractive_index": 2.15, "principal_refractive_indices": [2.106, 2.173, 2.173], "birefringence": 0.068, "reflectance_below_the_gap": 0.133, "electronic_polarisability_Å3_per_formula_unit": 9.2, "static_permittivity_tensor": [[16.3, 0, 0], [0, 16.3, 0], [0, 0, 15.2]], "electronic_permittivity_tensor": [[4.72, 0, 0], [0, 4.72, 0], [0, 0, 4.44]], "born_charges_e": [{"site": "Y", "mean": 4.55, "tensor": [[4.74, 0.17, 0], [-0.17, 4.74, 0], [0, 0, 4.17]]}, {"site": "Cr", "mean": 4.37, "tensor": [[4.24, -0.35, 0], [0.35, 4.24, 0], [0, 0, 4.64]]}, {"site": "O", "mean": -2.23, "tensor": [[-1.79, -0.93, 0.3], [-1.02, -2.7, 0.85], [0.39, 1.0, -2.2]]}], "infrared_active_frequencies_cm-1": [175, 191, 243, 252, 366, 458, 674, 759], "permittivity_that_each_adds": [4.08, 0.2, 2.51, 1.79, 0.61, 0.26, 0.62, 1.26], "other_optical_frequencies_cm-1": [149, 149, 194, 209, 240, 307, 320, 354, 356, 420, 430, 497, 757, 766, 808, 832], "highest_polar_longitudinal_frequency_cm-1": 918}, "measured": ["Measured on YCrO4 (I41/amd): highest zone-centre phonon 863.1 cm⁻¹ (powder, Raman)."], "ground_state": {"method": "r²SCAN+U", "program": "dft", "energy_above_hull_meV_per_atom": 10, "magnetic_order": "antiferromagnetic", "kind_of_order_is_decided_in_this_method": false}, "notes_on_the_results": {"notes": ["Of the 11.3 that the ions add to the mean permittivity, 4.08 comes from the vibration at 175 cm⁻¹ (kinetic energy 71% O and 27% Y), 2.51 from that at 243 cm⁻¹ (79% O and 15% Y) and 1.79 from that at 252 cm⁻¹ (48% O, 28% Y and 23% Cr). The polar vibrations' mean frequency, weighted by what each adds and taken over inverse squares, is 227 cm⁻¹.", "The lowest optical vibration's kinetic energy is 75% Y, 14% O and 12% Cr, and the highest one's 100% O.", "Where the gap without exact exchange is narrow or closed, as it is here, HSE06's electronic permittivity can be far off.", "The structure's symmetry forbids piezoelectricity.", "For comparison, the crystal was relaxed again and calculated wholly in PBEsol, with a U of 2.8 eV on Cr. Its volume there is 1.5% smaller. That gives a mean electronic permittivity of 5.94 and a static one of 17.8, with the lowest vibration at 145 cm⁻¹. That relaxation, and any run in PBEsol with phonons or Berry phases, count in this record's times, but not in its values.", "The remaining notes are on the crystal's structure and ground state.", "The crystal lies 10 meV per atom above another structure of this formula, a measured one (COD 1008143) in space group I4_1/amd.", "The magnetic order is undecided, since the lowest states are too close to rank with confidence.", "The gap depends on the order: in r²SCAN+U and on the same k-points, another state, with a net moment of 1.0 μB per formula unit, has a gap that is 0.28 eV narrower.", "In our tests on oxides of tetravalent or pentavalent Cr, so narrow a gap in r²SCAN with a U was typically a quarter of HSE06's. So it may be several times too narrow, though the only one that we could set against measurement was too wide."]}, "run_times": {"this_property": ["r²SCAN+U finite-difference Γ-point phonons with their ground state (12 atoms, 144 k-points, spin-polarised): 7.4 min on 16 vCPUs (AMD EPYC).", "r²SCAN+U single point with Berry-phase polarisation, 11 runs (12 atoms, 8×8×8 k-mesh, spin-polarised): 45 s to 2.4 min each on 16 vCPUs (AMD EPYC), summing to 19 min.", "HSE06 single point (12 atoms, 75 k-points, spin-polarised): 95 s on 16 vCPUs (AMD EPYC).", "HSE06 DFPT permittivity and Born charges with their ground state (12 atoms, 75 k-points, spin-polarised): 16 min on 32 vCPUs (AMD EPYC).", "PBEsol+U single point, 5 runs (12 atoms, spin-polarised): from 7 s (36 k-points, light settings) to 22 s (288 k-points) on 4 vCPUs (AMD EPYC), summing to 66 s.", "PBEsol+U search for the lowest filling of the orbitals, 2 runs (12 atoms, 16 k-points, spin-polarised, light settings): 3 to 17 s each on 4 vCPUs (AMD EPYC).", "PBEsol+U relaxation (12 atoms, 128 k-points, spin-polarised, 5 steps): 13 s on 16 vCPUs (AMD EPYC).", "PBEsol+U single point with band energies (12 atoms, 288 k-points, bands at 143 k-points, spin-polarised): 20 s on 16 vCPUs (AMD EPYC).", "PBEsol+U single point with band energies (12 atoms, 288 k-points, bands at 21 k-points, spin-polarised): 26 s on 4 vCPUs (AMD EPYC).", "PBEsol+U DFPT Γ-point phonons, permittivity and Born charges with their ground state (12 atoms, 200 k-points, 480-point k-mesh for the field's response in a reduced basis, 1,120-point k-mesh for the sum of the electric susceptibility, spin-polarised): 10 min on 16 vCPUs (AMD EPYC).", "Together these used 19 vCPU-hours."]}}